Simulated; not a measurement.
{"formula": "Ca3Zn6Ga5", "space_group": "Pmmn", "property": "relaxed structure and formation energy", "method": {"name": "r²SCAN", "program": "dft", "known_error": "On alloys and other crystals with few anions or none in our tests, it missed measured formation enthalpies by 0.05 eV per atom and volumes by 1.5% on average. Its competing phases and elements may have used any of our builds. Put on one zero, their energies agreed within 0.13 meV per atom in nine of ten, but about one magnetic run in fifty ended in another state."}, "notes": ["The hull is built from a list of measured and predicted phases of these elements, in the same method. Most of those were relaxed by a learned potential and then loosely by DFT, which in a few left the potential's cell as it was.", "The states at the Fermi level are averaged over about 0.1 eV.", "A label such as Ca1 counts that element's sites, in the structure's order.", "The formation energy is relative to fcc Ca, hcp Zn and α-Ga.", "Our list of phases has no other structure of this formula, so none was compared."], "values": {"formation_energy_eV_per_atom": -0.377, "energy_above_hull_meV_per_atom": 38, "cohesive_energy_eV_per_atom": 2.47, "band_gap_eV": 0.0, "states_at_fermi_level_per_eV_per_atom": 0.27, "unenhanced_sommerfeld_coefficient_mJ_per_K2_per_mol_of_atoms": 0.64, "density_g_per_cm3": 5.54, "volume_Å3_per_atom": 18.43, "magnetic_order": "none", "dimensions_of_bonding": 3, "is_polar": false, "nearest_neighbours_Å": {"Zn–Ga": 2.54, "Zn–Zn": 2.56, "Ca–Ga": 3.06, "Ca–Zn": 3.09}, "neighbours": {"Ca1": "10 Zn at 3.17 to 3.55 Å and 6 Ga at 3.20 Å", "Ca2": "8 Ga at 3.06 to 3.52 Å and 8 Zn at 3.09 to 3.52 Å", "Zn1": "4 Ga (2 at 2.57 and 2 at 2.83 Å), 4 Zn at 2.80 Å and 4 Ca (2 at 3.14 and 2 at 3.54 Å)", "Zn2": "2 Zn at 2.56 Å, 6 Ga (4 at 2.76 and 2 at 2.95 Å) and 4 Ca (2 at 3.16 and 2 at 3.55 Å)", "Zn3": "4 Ga (2 at 2.54, 1 at 2.65 and 1 at 2.75 Å), 2 Zn at 2.80 Å and 4 Ca (2 at 3.10, 1 at 3.17 and 1 at 3.29 Å)", "Zn4": "4 Ga (2 at 2.56, 1 at 2.57 and 1 at 2.65 Å), 1 Zn at 2.56 Å and 5 Ca (2 at 3.09, 2 at 3.24 and 1 at 3.52 Å)", "Ga1": "6 Zn (2 at 2.75, 2 at 2.83 and 2 at 2.95 Å), 2 Ga at 2.80 Å and 4 Ca at 3.28 Å [cuboctahedron]", "Ga2": "5 Zn (2 at 2.56, 1 at 2.65 and 2 at 2.76 Å), 1 Ga at 2.80 Å and 4 Ca (2 at 3.10, 1 at 3.20 and 1 at 3.42 Å)", "Ga3": "5 Zn (2 at 2.54, 2 at 2.57 and 1 at 2.65 Å) and 4 Ca (2 at 3.06 and 2 at 3.20 Å)"}, "shortest_distances_of_other_pairs_Å": {"Ca–Ca": 3.84}, "lowest_mixture_of_other_formulas": [{"formula": "CaGa2", "space_group": "P6_3/mmc", "share_of_atoms": 0.536, "formation_energy_eV_per_atom": -0.601, "structure_is_from": "the Materials Project"}, {"formula": "Ca4Zn51", "space_group": "R-3", "share_of_atoms": 0.444, "formation_energy_eV_per_atom": -0.196, "structure_is_from": "the Materials Project"}, {"formula": "CaZn5", "space_group": "P6/mmm", "share_of_atoms": 0.021, "formation_energy_eV_per_atom": -0.263, "structure_is_from": "the Materials Project"}], "energy_above_that_mixture_meV_per_atom": 38}, "structure": {"origin_choice": 2, "cell": {"a": 4.273, "b": 12.642, "c": 9.552}, "sites": [["Ca", "2a", 0.25, 0.25, 0.2496], ["Ca", "4e", 0.25, 0.5536, 0.2478], ["Zn", "2b", 0.25, 0.75, 0.0465], ["Zn", "2b", 0.25, 0.75, 0.4531], ["Zn", "4e", 0.25, 0.1073, 0.9765], ["Zn", "4e", 0.25, 0.5877, 0.6131], ["Ga", "2a", 0.25, 0.25, 0.7596], ["Ga", "4e", 0.25, 0.1124, 0.5302], ["Ga", "4e", 0.25, 0.5893, 0.8818]], "relaxed_in": "r²SCAN", "before_relaxation": {"source": "a calculated one from the Alexandria database", "space_group": "Pmmn", "origin_choice": 2, "cell": {"a": 4.37, "b": 12.778, "c": 9.58}, "sites": [["Ca", "2a", 0.25, 0.25, 0.249], ["Ca", "4e", 0.25, 0.5519, 0.2484], ["Zn", "2b", 0.25, 0.75, 0.0497], ["Zn", "2b", 0.25, 0.75, 0.4448], ["Zn", "4e", 0.25, 0.107, 0.9762], ["Zn", "4e", 0.25, 0.5892, 0.612], ["Ga", "2a", 0.25, 0.25, 0.7581], ["Ga", "4e", 0.25, 0.1116, 0.5298], ["Ga", "4e", 0.25, 0.5895, 0.882]]}}, "notes_on_the_results": {"notes": ["DFT reaches this structure both by itself and after a learned potential has taken the relaxation's first steps. No distortion of lower symmetry was looked for, except any that an order of spins or orbitals brings, so the crystal may be unstable against one.", "No lower state came from starting with parallel spins."]}, "run_times": {"relaxation_and_ground_state": ["The learned potential PET-MAD, first guess at the structure, which DFT may not use (28 atoms): 27 s on 4 vCPUs (AMD EPYC).", "r²SCAN single point, 2 runs (28 atoms, 20 k-points, spin-polarised): 44 to 45 s each on 4 vCPUs (Intel Xeon).", "r²SCAN single point, 4 runs (28 atoms): from 16 s (72 k-points, light settings) to 36 s (168 k-points) on 16 vCPUs, summing to 1.7 min.", "r²SCAN relaxation, 2 runs (28 atoms): 14 s (72 k-points, 6 steps) and 27 s (36 k-points, 5 steps) on 16 vCPUs.", "r²SCAN single point with band energies (28 atoms, 84 k-points, bands at 102 k-points): 29 s on 16 vCPUs (AMD EPYC).", "Together these used 54 vCPU-minutes."]}}